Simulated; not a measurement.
{"formula": "Rb3PO4", "space_group": "Pnma", "property": "electronic permittivity and Born charges", "method": {"name": "HSE06 perturbation theory, with the ions held, on the structure from r²SCAN", "program": "dft", "known_error": "In our tests of HSE06 on 19 crystals without moments, the electronic permittivity was typically 2% from the measured one, and at worst 35% too low."}, "notes": ["The indices and the reflectance, at normal incidence, hold well below the gap and above the vibrations, and the polarisability is by Clausius and Mossotti's relation. A single permittivity is a mean over directions, and the single index and the reflectance follow from the mean electronic permittivity. The principal indices are listed lowest first, and the birefringence is their spread.", "Tensors have x along a and y in the plane of a and b, and a Born tensor is that of the atom at its site's listed position, with a row for each direction of the field. An element's sites are numbered in the structure's order.", "The structure's stability wasn't tested in HSE06.", "The remaining notes are on the crystal's structure and ground state.", "The gap in r²SCAN is typically 20 to 30% too narrow, by our tests."], "structure": {"cell": {"a": 11.674, "b": 8.439, "c": 6.188}, "sites": [["Rb", "4c", 0.0716, 0.25, 0.1369], ["Rb", "8d", 0.1438, 0.0076, 0.6913], ["P", "4c", 0.3856, 0.25, 0.7805], ["O", "4c", 0.2722, 0.25, 0.9119], ["O", "4c", 0.4875, 0.25, 0.9427], ["O", "8d", 0.1084, 0.5988, 0.1385]], "relaxed_in": "r²SCAN", "starting_structure": "a calculated one from the Materials Project"}, "values": {"electronic_permittivity": 2.37, "refractive_index": 1.54, "principal_refractive_indices": [1.538, 1.539, 1.542], "birefringence": 0.005, "reflectance_below_the_gap": 0.045, "electronic_polarisability_Å3_per_formula_unit": 11.4, "electronic_permittivity_tensor": [[2.38, 0, 0], [0, 2.37, 0], [0, 0, 2.36]], "born_charges_e": [{"site": "Rb1", "mean": 1.27, "tensor": [[1.24, 0, -0.13], [0, 1.29, 0], [-0.08, 0, 1.28]]}, {"site": "Rb2", "mean": 1.22, "tensor": [[1.26, 0.01, 0.04], [0.03, 1.21, 0.12], [0.02, 0.14, 1.19]]}, {"site": "P", "mean": 3.06, "tensor": [[3.05, 0, -0.09], [0, 3.09, 0], [-0.04, 0, 3.03]]}, {"site": "O1", "mean": -1.73, "tensor": [[-2.23, 0, 0.49], [0, -1.38, 0], [0.47, 0, -1.57]]}, {"site": "O2", "mean": -1.7, "tensor": [[-1.93, 0, -0.52], [0, -1.36, 0], [-0.49, 0, -1.83]]}, {"site": "O3", "mean": -1.67, "tensor": [[-1.33, -0.01, -0.09], [0, -2.03, -0.54], [-0.07, -0.55, -1.64]]}]}, "ground_state": {"method": "r²SCAN", "program": "dft", "energy_above_hull_meV_per_atom": 0, "magnetic_order": "none"}, "run_times": {"this_property": ["HSE06 single point (32 atoms, 4 k-points): 19 s on 16 vCPUs (Intel Xeon).", "HSE06 DFPT permittivity and Born charges with their ground state (32 atoms, 4 k-points, further k-points of its own for the field's response): 1.7 min on 16 vCPUs (Intel Xeon).", "Together these used 32 vCPU-minutes."]}}